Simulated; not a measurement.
{"formula": "VCrPt6", "space_group": "P-6m2", "property": "relaxed structure and formation energy", "method": {"name": "r²SCAN", "program": "our DFT code", "known_error": "On magnetic metals in our tests, it missed measured formation enthalpies by 0.08 eV per atom and volumes by 2% on average. Its competing phases and elements may have used any of our builds. Put on one zero, their energies agreed within 0.13 meV per atom in nine of ten, but about one magnetic run in fifty ended in another state."}, "notes": ["A learned potential took the relaxation's first steps, and DFT finished it. No distortion of lower symmetry was looked for, except any that an order of spins or orbitals brings, so the crystal may be unstable against one.", "The values with spin–orbit coupling rest on a further run, with no atom moved and the spins started along c. All the others leave it out. In our tests on six compounds, our DFT code and VASP differed by 0.01 eV per atom on average in the coupling's effect on the formation energy.", "The hull is built from a list of measured and predicted phases of these elements, in the same method. Most of those were relaxed by a learned potential and then loosely by DFT, which in a few left the potential's cell as it was.", "In our tests the cohesive energies of 22 transition metals missed by 0.4 eV per atom on average, and a compound carries its elements' errors in proportion.", "The states at the Fermi level are averaged over about 0.1 eV.", "A label such as Pt1 counts that element's sites, in the structure's order.", "The formation energy is relative to bcc V, antiferromagnetic bcc Cr and fcc Pt.", "r²SCAN puts the magnetic metals Cr, Fe and Co too low in energy beside many of their compounds, so one that has been made can seem unstable, most of all where that element is among its competing phases. In our tests, the formation energies of CoSb, Co₂P, Zr₂Co, HfCo₂, FeGe, FeSi and Cr₃Si lay about 0.1 to 0.2 eV per atom above measured ones, but those of Pt's alloys with Cr or Fe (CrPt₃, FePt, FePt₃ and Fe₃Pt) lay about as far below.", "r²SCAN can give a metal moments that are too large, or that the real one lacks, and can choose the wrong order."], "caution": "Some of these results are doubtful; see the notes after them.", "structure": {"cell": {"a": 5.495, "c": 4.538}, "sites": [["V", "1a", 0, 0, 0], ["Cr", "1d", "1/3", "2/3", 0.5], ["Pt", "3j", 0.4989, 0.5011, 0], ["Pt", "3k", 0.8353, 0.1647, 0.5]], "relaxed_in": "r²SCAN", "before_relaxation": {"source": "a calculated one from the Open Quantum Materials Database", "space_group": "P-6m2", "cell": {"a": 5.531, "c": 4.479}, "sites": [["V", "1a", 0, 0, 0], ["Cr", "1d", "1/3", "2/3", 0.5], ["Pt", "3j", 0.4984, 0.5016, 0], ["Pt", "3k", 0.8365, 0.1635, 0.5]]}}, "values": {"formation_energy_eV_per_atom": -0.379, "energy_above_hull_meV_per_atom": 67, "cohesive_energy_eV_per_atom": 5.66, "band_gap_eV": 0.0, "states_at_fermi_level_per_eV_per_atom": 1.3, "unenhanced_sommerfeld_coefficient_mJ_per_K2_per_mol_of_atoms": 3.07, "density_g_per_cm3": 17.82, "volume_Å3_per_atom": 14.83, "magnetic_order": "ferrimagnetic", "kind_of_order_is_decided_in_this_method": false, "net_moment_μB_per_formula_unit": 1.17, "formation_energy_with_spin_orbit_eV_per_atom": -0.368, "band_gap_with_spin_orbit_eV": 0.0, "states_at_fermi_level_with_spin_orbit_per_eV_per_atom": 1.24, "dimensions_of_bonding": 3, "is_polar": false, "nearest_neighbours_Å": {"Pt–Pt": 2.72, "Cr–Pt": 2.75, "V–Pt": 2.75}, "neighbours": {"V": "12 Pt (6 at 2.75 and 6 at 2.76 Å) [anticuboctahedron]", "Cr": "12 Pt (6 at 2.75 and 6 at 2.76 Å) [anticuboctahedron]", "Pt1": "8 Pt (2 at 2.73, 2 at 2.77 and 4 at 2.78 Å), 2 V at 2.75 Å and 2 Cr at 2.76 Å [anticuboctahedron]", "Pt2": "8 Pt (2 at 2.72 and 6 at 2.78 Å), 2 Cr at 2.75 Å and 2 V at 2.76 Å [anticuboctahedron]"}, "shortest_distances_of_other_pairs_Å": {"V–Cr": 3.9}, "lowest_mixture_of_other_formulas": [{"formula": "V2CrPt9", "space_group": "P4/mmm", "share_of_atoms": 0.5, "formation_energy_eV_per_atom": -0.474, "structure_is_from": "Alexandria"}, {"formula": "VCr2Pt9", "space_group": "P4/mmm", "share_of_atoms": 0.5, "formation_energy_eV_per_atom": -0.407, "structure_is_from": "Alexandria"}], "energy_above_that_mixture_meV_per_atom": 61}, "notes_on_the_results": {"notes": ["The crystal lies 67 meV per atom above another structure of this formula, one from Alexandria in space group P4/mmm. That structure has a formation energy of −0.446 eV per atom and 14.8 Å³ per atom, and is listed with 8 atoms in its primitive cell. On its own mesh of k-points, that structure's gap is zero in r²SCAN.", "The magnetic order is undecided, since the lowest states are too close to rank with confidence.", "In its magnetic order, a distortion shifts atoms by up to 0.01 Å, which is averaged out in the structure that is given."]}, "run_times": {"relaxation_and_ground_state": ["The learned potential PET-OMat, first guess at the structure, which DFT may not use (8 atoms): 8 s on 4 vCPUs (AMD EPYC).", "Our DFT code, r²SCAN single point, 13 runs (spin-polarised): from 8 s (8 atoms, 80 k-points) to 78 s (8 atoms, 891 k-points) on 4 vCPUs, summing to 7.1 min.", "Our DFT code, r²SCAN single point, 3 runs (16 atoms, spin-polarised): from 16 s (486 k-points) to 30 s (240 k-points, light settings) on 16 vCPUs (AMD EPYC), summing to 69 s.", "Our DFT code, r²SCAN relaxation, 5 runs (spin-polarised): from 10 s (8 atoms, 441 k-points, 5 steps) to 41 s (16 atoms, 180 k-points, 5 steps) on 16 vCPUs (AMD EPYC), summing to 1.9 min.", "Our DFT code, r²SCAN single point with band energies (16 atoms, 486 k-points, bands at 95 k-points, spin-polarised): 31 s on 16 vCPUs (AMD EPYC).", "Our DFT code, r²SCAN single point with density of states (16 atoms, 108 k-points, 864-point k-mesh for the density of states, spin-polarised): 31 s on 16 vCPUs (AMD EPYC).", "Our DFT code, r²SCAN+SOC single point with density of states (16 atoms, 108 k-points, 864-point k-mesh for the density of states): 83 s on 16 vCPUs (AMD EPYC).", "Together these used 1.9 vCPU-hours."]}}